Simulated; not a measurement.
{"formula": "MgPd6Au2", "space_group": "P4_2/mnm", "property": "optical response and colour of a metal", "method": {"name": "r²SCAN", "program": "dft", "known_error": "In our tests on 21 metals, its reflectance near 633 nm missed the measured one by 4 percentage points in the median, but by 19 to 28 in copper, TiN and AuAl₂, and in an earlier test by 38 in VN."}, "notes": ["The spectrum is that of independent particles, without local fields or spin–orbit coupling. The free electrons' damping isn't calculated, but taken as 0.1 eV. The transitions between bands are smeared by 0.1 eV, and their lifetimes, which would smooth peaks and dips, are left out.", "A reflectance is a flat surface's at normal incidence, and the colour is that of its mirror reflection in daylight. They and ε are means over polarisations. The film is free-standing and has that mean ε, and the sunlight is AM1.5G. The sphere is far smaller than the wavelength, and a value for a range is a mean over photon energy.", "r²SCAN puts the filled d bands of Au too high, so any transitions from them begin too low, in a true metal by some tenths of an eV.", "The lowest plasmon is taken as the first energy at which ε₁ rises through zero with an ε₂ under 2, or under 5 if that zero is sharp."], "values": {"unscreened_plasma_energy_of_free_electrons_eV": 4.54, "polarisation_of_plasmon_and_onset": "none, as they are those of the mean ε", "lowest_plasmon_eV": null, "interband_onset_eV": null, "reflectance_percent": {"450 nm": 55, "550 nm": 62, "633 nm": 64, "650 nm": 65}, "permittivity_at_633_nm": {"ε1": -9.6, "ε2": 17}, "interband_ε2": {"0.5 eV": 89, "0.75 eV": 50, "1 eV": 37, "1.25 eV": 30, "1.5 eV": 24, "2 eV": 16, "3 eV": 10, "5 eV": 5.1}, "plasmonic_quality_−ε1/ε2_at_633_nm": 0.57, "colour_CIELAB": {"L*": 83, "a*": 0, "b*": 6, "C*": 6}, "sunlight_absorbed_by_an_opaque_piece_percent": 32, "daylight_through_a_10_nm_film_percent": 28, "width_of_hyperbolic_range_eV": 0.0, "absorption_of_a_small_sphere_in_water_um2_per_um3": {"400 to 700 nm": 20, "700 to 1350 nm": 4.3}, "mean_interband_ε2_from_800_to_2500_nm": 41}, "structure": {"cell": {"a": 8.403, "c": 3.967}, "sites": [["Mg", "2a", 0, 0, 0], ["Pd", "4f", 0.3342, 0.3342, 0], ["Pd", "8i", 0.0003, 0.3336, 0], ["Au", "4g", 0.3329, 0.6671, 0]], "relaxed_in": "r²SCAN", "starting_structure": "a calculated one from the Alexandria database"}, "ground_state": {"method": "r²SCAN", "program": "dft", "energy_above_hull_meV_per_atom": 0, "magnetic_order": "none"}, "notes_on_the_results": {"notes": ["The free electrons' plasma energy is 4.54 eV (4.5 across c and 4.6 along c). The mean ε₁ first rises through zero at 6.97 eV, but with an ε₂ of 2.6 that is too damped to count as a plasmon. With such a loss a zero counts only if its width is under a fifth of its energy, and this one's width is 3.43 eV. The mean ε has no plasmon up to 24 eV.", "The mean ε₂ of the transitions between bands is already over 1 at 0.3 eV, the lowest energy that is looked at, so no onset is given.", "At 633 nm, depending on the polarisation, it reflects 63% across c and 68% along c, a contrast of 5 points.", "The absorption of a small sphere of it in water has no strong, clear peak between 0.5 and 5 eV, but rises to 93 μm² per μm³ by 5 eV. The sphere's plasmon needs ε₁ near −3.5 and a small ε₂."]}, "run_times": {"this_property": ["r²SCAN single point with independent-particle optics (18 atoms, 275 k-points, 303 bands, k·p interpolation between the k-points): 5.7 min on 4 vCPUs (AMD EPYC)."]}}